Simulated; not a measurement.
{"fragment": "Ru(acac)", "formula": "RuC5H7O2", "covered_by": "Al*, 12 in the cell, or 7.4 a nm²", "abbreviations": {"acac": "acetylacetonate, C5H7O2"}, "face": "RuAl(100)", "about": "Part of a network of reactions for the thermal atomic layer deposition of RuAl on itself. The slab was cut from the crystal at rev-vdW-DF2's lattice (a = 2.993 Å), and is 8.8 Å thick, with its lowest 57% of atoms held and Al outermost. In rev-vdW-DF2 it had the lowest surface energy of 8 endings of 5 low-index faces that aren't polar, each in its smallest cell, at chemical potentials midway between those of the film's equilibria with its two neighbouring solids. In rev-vdW-DF2's tests of this slab with Cl, CO and an adatom, a finer k-mesh than the energies' moved an energy of adsorption by up to 0.02 eV (0.9%), a wider cell (where the site was the same) by 0.02 eV (0.9%), and more held layers by 0.02 eV (1.2%), where the percentages are of those energies' mean size.", "method": "Plane-wave PAW DFT in our DFT code. rev-vdW-DF2 made the structures and vibrations, from starts that learned potentials proposed, and r²SCAN+rVV10, optB88-vdW and RPBE are single points on those structures. optB88-vdW is close kin to rev-vdW-DF2, so their agreement shows little. RPBE has no dispersion, so it binds large fragments too weakly, to the slab and to each other. A star marks what is adsorbed. Energies are electronic, with no zero-point energy unless they say so. PET-MAD ran with D3 dispersion. The slab is Al72Ru54, with its lowest 72 atoms held, in a cell of 1.61 nm² by 27.5 Å, with a dipole correction. Its k-mesh is 2×2 shifted for structures and 3×3 for energies, which are extrapolated from a Gaussian smearing of 0.2 eV. Each energy had a search for lower electronic states. rev-vdW-DF2's also tested for a magnet, and the other methods have spin only where it found one. In a bond or a structure the slab's atoms are marked (s) and the layer's (l), and z is from the slab's highest atom under the layer alone. Atoms count as bonded within 1.22 times the sum of their covalent radii plus 0.1 Å, and hollows of different stacking aren't told apart. Wavenumbers are with the slab held still, so by the reduced mass the stretch of a bond to one of its atoms is too low, by up to about half where that atom is much the lighter. The layer is held still too, so the stretch of a heavy atom's bond to one of its light atoms can be several times too low. The layer serves as the surface. Its atoms stay near their places in the lowest arrangement found in which all touch the slab, and none of the slab's moves by over about 1.8 Å. Each energy is taken against that layer alone. Whatever the equation names is added to the whole layer. Whether such a layer would form, or last at a process's temperature, isn't tested here.", "the_layer_alone_in_rev-vdW-DF2": {"copies_by_their_bonds": {"Al to 4 Al and 1 Ru": 12}, "contacts_of_bonding_length_between_copies": {"Al–Al": 18}}, "known_errors": ["Against 9 binding energies of H, O and small molecules on Ru, Rh and Ir, derived from measurements, the mean absolute error was 0.33 eV (29% of the mean size) in rev-vdW-DF2, 0.49 (43%) in r²SCAN+rVV10, 0.33 (29%) in optB88-vdW and 0.29 (25%) in RPBE. In rev-vdW-DF2, all of them were too strong. RPBE's error is mostly that of NH₃ and two alkanes, which it binds too weakly or not at all. In rev-vdW-DF2, 7 differences between them of over 0.2 eV (0.61 on average) were 25% off, and 100% had the right sign. So rev-vdW-DF2 missed our pass mark (0.2 eV and 25%, with differences under 50% off and 85% right in sign). Trends between faces are barely tested. No measured case had a halogen, a precursor or a large ligand, or was on Mo or a compound.", "In all 26 whole reactions that were checked against tabulated enthalpies (of metal halides, carbonyls and RuO₄), all four methods put the way from the gaseous precursor to the film too far uphill, by a mean 1.6 to 1.9 eV a molecule (47% to 57% of the mean size). Their spread doesn't show this error, and how it's shared among the steps is unknown.", "That check is of clean faces. Among spectators only two values were checked, water's binding among O on Ru and CO's barrier to burning among O on Rh (with 0.44 of a layer, against the measured 0.5), and the mean absolute error was 0.18 eV (20% of the mean size) in rev-vdW-DF2, 0.33 (37%) in r²SCAN+rVV10, 0.18 (21%) in optB88-vdW and 0.27 (30%) in RPBE. These are too few for a pass.", "A lower arrangement may exist. A fragment that is no step's reactant has seldom had such a start.", "Of 161 random states and tops on covered faces, a search twice as long from another seed found one lower by over 0.1 eV for 29 (18%), by 1.12 eV at most, and only a higher one for 25. It found one for 1 of the 2 that had none.", "In 14 random cases with no spin in the narrower cells, VASP's r²SCAN+rVV10 gave the saddles' heights over their two ends within 0.008 eV of this program's on average (1.0% of their mean size), and 0.04 eV at worst."], "search": "The learned potential PET-MAD relaxed 112 starts, and then 96 changes to the lowest. Another learned potential relaxed the lowest again, with more starts. DFT relaxed 4 of the proposed structures.", "reaction": "Ru(solid) + 5 CH4(g) + 2 H2O(g) → Ru(acac)* + 8.5 H2(g)", "its_energy_eV": {"covered": {"rev-vdW-DF2": 3.14, "r²SCAN+rVV10": 3.56, "optB88-vdW": 2.64, "RPBE": 5.16, "range": "2.52 eV, 70% of their mean size (0.92 eV without RPBE)", "signs": "agree"}, "clean": {"rev-vdW-DF2": 4.02, "r²SCAN+rVV10": 4.9, "optB88-vdW": 3.61, "RPBE": 5.66}}, "rise_from_the_clean_face_eV": {"rev-vdW-DF2": -0.89, "r²SCAN+rVV10": -1.34, "optB88-vdW": -0.97, "RPBE": -0.51, "range": "0.83 eV, 89% of their mean size (0.45 eV without RPBE)", "signs": "agree"}, "in_rev-vdW-DF2": {"bonded": "Ru to 5 Al; C to 1 Al; O to 2 Al; O to 1 Al", "bonded_on_the_clean_face": "Ru to 4 Al and 1 Ru; O to 1 Al (×2)", "bonds_to_the_slab_Å": {"Ru1–Al(l)": [2.39, 2.4, 2.49, 2.5], "Ru1–Al(s)": [2.59], "C6–Al(l)": [2.04], "O7–Al(l)": [1.83], "O7–Al(s)": [1.93], "O15–Al(l)": [1.81]}, "own_bonds_Å": {"C2–C6": 1.52, "C6–O7": 1.49, "C6–C8": 1.49, "C8–C10": 1.35, "C10–C11": 1.49, "Ru1–O15": 2.26, "C10–O15": 1.38}, "bader_charge_e": -4.82, "bader_charges_e": {"Ru1": -2.42, "C2": 0.02, "C6": -0.16, "O7": -1.44, "C8": -0.07, "C10": 0.49, "C11": 0.04, "O15": -1.3}, "work_function_eV": {"the_layer_alone": 4.26, "with_it": 4.04}, "structure_Å": "Ru1 0.00 0.00 2.73; C2 -5.99 0.33 3.26; H3 -5.95 -0.63 3.80; H4 -6.49 1.07 3.91; H5 -6.62 0.20 2.37; C6 -4.59 0.80 2.91; O7 -3.98 -0.20 2.00; C8 -3.80 1.10 4.14; H9 -4.28 1.84 4.78; C10 -2.60 0.63 4.55; C11 -1.87 1.11 5.76; H12 -2.46 1.86 6.31; H13 -0.91 1.57 5.46; H14 -1.64 0.27 6.43; O15 -1.92 -0.35 3.86; Al(s) -0.16 -0.04 0.14; Al(l) -0.03 -2.27 1.68; Al(l) 2.16 -0.26 1.72; Al(l) -2.27 -0.85 2.17; Al(l) -0.24 2.19 1.79; Al(l) -4.47 2.46 1.72; Al(s) -4.35 -0.16 0.11"}, "notes": ["Some of the clean face's values are from a cell of another width."], "doubts": ["Some of these results are doubtful; see the notes after them."], "notes_on_the_results": {"doubts": ["Ru(acac)* moves an atom of the slab or the layer by 0.93 Å, so it doesn't simply lie on the face as that was cut."]}, "run_times": ["a search for a fragment's layers with the learned potential PET-MAD (162 atoms): 1,801 s on 16 vCPUs (AMD EPYC).", "anneals by molecular dynamics, and relaxations with a learned potential, and not DFT (138 atoms): 118 s on one shared H100.", "relaxations with a learned potential, and not DFT, 2 runs (138 to 153 atoms): 2 to 51 s each on one shared H100.", "rev-vdW-DF2 relaxation of a slab in our DFT code, 9 runs (138 to 153 atoms): 104 to 509 s each on 16 vCPUs (Intel Xeon).", "rev-vdW-DF2 single point on a slab in our DFT code, with a search for lower electronic states, 4 runs (138 to 153 atoms): 88 to 420 s each on 16 vCPUs (AMD EPYC, Intel Xeon).", "a search for a fragment's poses with the learned potential PET-MAD (153 atoms): 1,558 s on 16 vCPUs (Intel Xeon).", "r²SCAN+rVV10 single point on a slab in our DFT code, with a search for lower electronic states, 2 runs (138 to 153 atoms): 190 to 431 s each on 16 vCPUs (AMD EPYC, Intel Xeon).", "optB88-vdW single point on a slab in our DFT code, with a search for lower electronic states, 2 runs (138 to 153 atoms): 156 to 375 s each on 16 vCPUs (Intel Xeon).", "RPBE single point on a slab in our DFT code, with a search for lower electronic states, 2 runs (138 to 153 atoms): 85 to 94 s each on 16 vCPUs (Intel Xeon).", "rev-vdW-DF2 force constants of an adsorbate by finite differences in our DFT code, 3 runs (153 atoms): 814 to 1,296 s each on 16 vCPUs (AMD EPYC, Intel Xeon)."]}